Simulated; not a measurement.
{"formula": "Zn3Sb4O6F6", "space_group": "I-43m", "property": "refractive index and optical absorption", "method": {"name": "r²SCAN by independent particles, moved to HSE06's gap, without excitons, local fields, phonons or spin–orbit coupling", "program": "dft", "known_error": "In our tests on 54 crystals with direct gaps over 1.2 eV, it missed the refractive index measured below the gap by 3% on average, while Abbe numbers were about a quarter too high, and absorption near the edge was often only half the measured."}, "notes": ["If p, d or f levels of Sb form a band edge, spin–orbit coupling mixes them, which can brighten a weak or forbidden transition, though not one that parity forbids.", "The remaining notes are on the crystal's structure and ground state.", "The gap in r²SCAN is typically 20 to 30% too narrow, by our tests."], "caution": "Some of these results are doubtful; see the notes after them.", "values": {"refractive_index_at_long_wavelengths": 1.86, "electronic_permittivity": 3.45, "refractive_index_at_589_nm": 1.9, "abbe_number": 31, "onset_of_direct_absorption_at_1_per_μm_eV": 4.84, "onset_above_band_gap_eV": 0.28, "onset_of_direct_absorption_at_10_per_μm_eV": 5.3, "direct_absorption_at_589_nm_per_μm": 0, "efficiency_of_an_ideal_solar_cell_0.5_μm_thick_by_direct_absorption_percent": 0.0}, "structure": {"cell": {"a": 8.166}, "sites": [["Zn", "6b", 0, 0.5, 0.5], ["Sb", "8c", 0.1608, 0.1608, 0.1608], ["O", "12e", 0.2498, 0, 0], ["F", "12d", 0.25, 0.5, 0]], "relaxed_in": "r²SCAN", "starting_structure": "a measured one from the Crystallography Open Database"}, "ground_state": {"method": "r²SCAN", "program": "dft", "energy_above_hull_meV_per_atom": 0, "magnetic_order": "none"}, "notes_on_the_results": {"notes": ["Every transition is moved up by 1.02 eV, which makes the least direct gap 4.56 eV, as in HSE06. That is also its band gap.", "The transition across r²SCAN's least direct gap, at H, is forbidden or nearly so: its Kane energy 2|p|²/m is under 0.01 eV. The first transition at that point whose mean Kane energy is 1 eV or more lies 0.28 eV higher.", "Up to 12 eV, the mean ε₂, smoothed, has peaks of 7.6 at 6.9 eV, 5.0 at 7.9 eV, 2.9 at 9.4 eV and 3.5 at 10.7 eV.", "Spin–orbit coupling, which is left out, narrows the least direct gap by 0.08 eV, and may move the onsets by as much.", "The onsets share the error of HSE06's gap. In our tests on crystals other than halides to which it gave 4 to 6 eV, HSE06 missed 14 measured band gaps by 0.4 eV on average, nearly always too narrow, and 28 edges of absorption by as much, either way."]}, "run_times": {"this_property": ["HSE06 single point with band energies (19 atoms, 3×3×3 k-mesh, bands at 1 k-point): 26 s on 16 vCPUs (AMD EPYC).", "r²SCAN single point with independent-particle optics, 2 runs (19 atoms, 4×4×4 k-mesh): 11 s (1 k-point for the optics, 34 empty bands) and 1.9 min (59 empty bands) on 4 vCPUs (AMD EPYC).", "Together these used 15 vCPU-minutes."]}}